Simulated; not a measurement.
{"series": "Responses to fields and strains: ZnO with 12 X on cation sites, in a cell of 48 formula units, as a film at -1% strain", "what_changes": "the element X", "about": "These values are gathered from the members' own records, and the series may have further members that aren't given here. A pair of members is compared in the methods that have both. The methods disagree on it if two put it in opposite orders, each by more than any stated margin, and it's otherwise too close to tell if one is within that margin. Signs are counted likewise. A percentage is null where the mean size is within the margin. Agreement between methods doesn't show that they're right.", "quantities": [{"quantity": "the wurtzite phase's static permittivity along c", "methods_and_checks": ["DFT, for one domain at 0 K, from structures that the learned potential PET-MAD proposed. Each functional has its own relaxations. Against measurements, the static permittivity of stress-free cells in r²SCAN+rVV10 had errors of +12 to +18% (2 values) in ZnO and its alloys."], "members": [{"member": "Be", "r²SCAN+rVV10": 9.64, "r²SCAN": 10.25, "PBEsol": 10.3, "LDA": 9.52}, {"member": "Ca", "r²SCAN+rVV10": 9.83, "r²SCAN": 9.87, "PBEsol": 10.45, "LDA": 9.95}, {"member": "Cd", "note": "Its own record lists a doubt. In LDA the wurtzite phase's gap is under 0.6 eV, where a functional's error in the gap can weigh heavily on the responses.", "r²SCAN+rVV10": 10.36, "r²SCAN": 10.45, "LDA": 11.67}], "agreement": {"margin": 0.05, "all methods": {"on_each_member's_sign": {"agree": 3, "disagree": 0}, "on_each_pair's_order": {"agree": 2, "disagree": 1}}, "r²SCAN against r²SCAN+rVV10": {"on_each_member's_sign": {"agree": 3, "disagree": 0}, "on_each_pair's_order": {"agree": 2, "disagree": 1}, "mean_difference": 0.247, "mean_absolute_difference_as_percent_of_the_mean_size": 2.5, "mean_absolute_difference_in_changes_between_members_as_percent_of_their_mean_size": 79.2}, "LDA against r²SCAN+rVV10": {"on_each_member's_sign": {"agree": 3, "disagree": 0}, "on_each_pair's_order": {"agree": 3, "disagree": 0}, "mean_difference": 0.437, "mean_absolute_difference_as_percent_of_the_mean_size": 5.2, "mean_absolute_difference_in_changes_between_members_as_percent_of_their_mean_size": 198.6}, "PBEsol against r²SCAN+rVV10": {"on_each_member's_sign": {"agree": 2, "disagree": 0}, "on_each_pair's_order": {"agree": 1, "disagree": 0}, "mean_difference": 0.64, "mean_absolute_difference_as_percent_of_the_mean_size": 6.6, "mean_absolute_difference_in_changes_between_members_as_percent_of_their_mean_size": 21.1}}}, {"quantity": "the wurtzite phase's e33, in C/m²", "methods_and_checks": ["DFT, for one domain at 0 K, from structures that the learned potential PET-MAD proposed. Each functional has its own relaxations. Against measurements, the constants e of stress-free cells in r²SCAN+rVV10 had errors of +9 to +43% (3 values) in ZnO and its alloys."], "members": [{"member": "Be", "r²SCAN+rVV10": 0.9, "r²SCAN": 0.65, "PBEsol": 0.87, "LDA": 1.0}, {"member": "Ca", "r²SCAN+rVV10": 1.68, "r²SCAN": 1.57, "PBEsol": 1.48, "LDA": 1.61}, {"member": "Cd", "note": "Its own record lists a doubt. In LDA the wurtzite phase's gap is under 0.6 eV, where a functional's error in the gap can weigh heavily on the responses.", "r²SCAN+rVV10": 1.32, "r²SCAN": 1.25, "LDA": 1.31}], "agreement": {"margin": 0.015, "all methods": {"on_each_member's_sign": {"agree": 3, "disagree": 0}, "on_each_pair's_order": {"agree": 3, "disagree": 0}}, "r²SCAN against r²SCAN+rVV10": {"on_each_member's_sign": {"agree": 3, "disagree": 0}, "on_each_pair's_order": {"agree": 3, "disagree": 0}, "mean_difference": -0.143, "mean_absolute_difference_as_percent_of_the_mean_size": 11.0, "mean_absolute_difference_in_changes_between_members_as_percent_of_their_mean_size": 23.1}, "LDA against r²SCAN+rVV10": {"on_each_member's_sign": {"agree": 3, "disagree": 0}, "on_each_pair's_order": {"agree": 3, "disagree": 0}, "mean_difference": 0.00667, "mean_absolute_difference_as_percent_of_the_mean_size": 4.6, "mean_absolute_difference_in_changes_between_members_as_percent_of_their_mean_size": 21.8}, "PBEsol against r²SCAN+rVV10": {"on_each_member's_sign": {"agree": 2, "disagree": 0}, "on_each_pair's_order": {"agree": 1, "disagree": 0}, "mean_difference": -0.115, "mean_absolute_difference_as_percent_of_the_mean_size": 8.9, "mean_absolute_difference_in_changes_between_members_as_percent_of_their_mean_size": 21.8}}}, {"quantity": "the wurtzite phase's d33 with its plane clamped, in pm/V", "methods_and_checks": ["DFT, for one domain at 0 K, from structures that the learned potential PET-MAD proposed. Each functional has its own relaxations. Against measurements, the constants d of stress-free cells in r²SCAN+rVV10 had errors of +71 to +122% (2 values) in ZnO and its alloys."], "members": [{"member": "Be", "r²SCAN+rVV10": 3.39, "r²SCAN": 2.55, "PBEsol": 3.36, "LDA": 3.49}, {"member": "Ca", "r²SCAN+rVV10": 11.52, "r²SCAN": 10.53, "PBEsol": 9.87, "LDA": 10.17}, {"member": "Cd", "note": "Its own record lists a doubt. In LDA the wurtzite phase's gap is under 0.6 eV, where a functional's error in the gap can weigh heavily on the responses.", "r²SCAN+rVV10": 6.45, "r²SCAN": 6.17, "LDA": 5.96}], "agreement": {"margin": 0.05, "all methods": {"on_each_member's_sign": {"agree": 3, "disagree": 0}, "on_each_pair's_order": {"agree": 3, "disagree": 0}}, "r²SCAN against r²SCAN+rVV10": {"on_each_member's_sign": {"agree": 3, "disagree": 0}, "on_each_pair's_order": {"agree": 3, "disagree": 0}, "mean_difference": -0.703, "mean_absolute_difference_as_percent_of_the_mean_size": 9.9, "mean_absolute_difference_in_changes_between_members_as_percent_of_their_mean_size": 8.7}, "LDA against r²SCAN+rVV10": {"on_each_member's_sign": {"agree": 3, "disagree": 0}, "on_each_pair's_order": {"agree": 3, "disagree": 0}, "mean_difference": -0.58, "mean_absolute_difference_as_percent_of_the_mean_size": 9.1, "mean_absolute_difference_in_changes_between_members_as_percent_of_their_mean_size": 17.8}, "PBEsol against r²SCAN+rVV10": {"on_each_member's_sign": {"agree": 2, "disagree": 0}, "on_each_pair's_order": {"agree": 1, "disagree": 0}, "mean_difference": -0.84, "mean_absolute_difference_as_percent_of_the_mean_size": 11.3, "mean_absolute_difference_in_changes_between_members_as_percent_of_their_mean_size": 19.9}}}, {"quantity": "the wurtzite phase's thickness coupling kt², in %", "methods_and_checks": ["DFT, for one domain at 0 K, from structures that the learned potential PET-MAD proposed. Each functional has its own relaxations. This quantity wasn't checked against measurements in ZnO."], "members": [{"member": "Be", "r²SCAN+rVV10": 3.5, "r²SCAN": 1.8, "PBEsol": 3.1, "LDA": 4.0}, {"member": "Ca", "r²SCAN+rVV10": 18.2, "r²SCAN": 15.9, "PBEsol": 13.7, "LDA": 15.7}, {"member": "Cd", "note": "Its own record lists a doubt. In LDA the wurtzite phase's gap is under 0.6 eV, where a functional's error in the gap can weigh heavily on the responses.", "r²SCAN+rVV10": 8.5, "r²SCAN": 7.7, "LDA": 7.0}], "agreement": {"margin": 0.15, "all methods": {"on_each_member's_sign": {"agree": 3, "disagree": 0}, "on_each_pair's_order": {"agree": 3, "disagree": 0}}, "r²SCAN against r²SCAN+rVV10": {"on_each_member's_sign": {"agree": 3, "disagree": 0}, "on_each_pair's_order": {"agree": 3, "disagree": 0}, "mean_difference": -1.6, "mean_absolute_difference_as_percent_of_the_mean_size": 15.9, "mean_absolute_difference_in_changes_between_members_as_percent_of_their_mean_size": 10.2}, "LDA against r²SCAN+rVV10": {"on_each_member's_sign": {"agree": 3, "disagree": 0}, "on_each_pair's_order": {"agree": 3, "disagree": 0}, "mean_difference": -1.17, "mean_absolute_difference_as_percent_of_the_mean_size": 14.9, "mean_absolute_difference_in_changes_between_members_as_percent_of_their_mean_size": 20.4}, "PBEsol against r²SCAN+rVV10": {"on_each_member's_sign": {"agree": 2, "disagree": 0}, "on_each_pair's_order": {"agree": 1, "disagree": 0}, "mean_difference": -2.45, "mean_absolute_difference_as_percent_of_the_mean_size": 22.6, "mean_absolute_difference_in_changes_between_members_as_percent_of_their_mean_size": 27.9}}}, {"quantity": "the wurtzite phase's C33, in GPa", "methods_and_checks": ["DFT, for one domain at 0 K, from structures that the learned potential PET-MAD proposed. Each functional has its own relaxations. Against measurements, the stiffness of stress-free cells in r²SCAN+rVV10 had errors of −19 to +14% (5 values) in ZnO and its alloys."], "members": [{"member": "Be", "r²SCAN+rVV10": 266.0, "r²SCAN": 254.0, "PBEsol": 259.0, "LDA": 285.0}, {"member": "Ca", "r²SCAN+rVV10": 146.0, "r²SCAN": 149.0, "PBEsol": 150.0, "LDA": 159.0}, {"member": "Cd", "note": "Its own record lists a doubt. In LDA the wurtzite phase's gap is under 0.6 eV, where a functional's error in the gap can weigh heavily on the responses.", "r²SCAN+rVV10": 204.0, "r²SCAN": 202.0, "LDA": 220.0}], "agreement": {"margin": 1.5, "all methods": {"on_each_member's_sign": {"agree": 3, "disagree": 0}, "on_each_pair's_order": {"agree": 3, "disagree": 0}}, "r²SCAN against r²SCAN+rVV10": {"on_each_member's_sign": {"agree": 3, "disagree": 0}, "on_each_pair's_order": {"agree": 3, "disagree": 0}, "mean_difference": -3.67, "mean_absolute_difference_as_percent_of_the_mean_size": 2.8, "mean_absolute_difference_in_changes_between_members_as_percent_of_their_mean_size": 12.5}, "LDA against r²SCAN+rVV10": {"on_each_member's_sign": {"agree": 3, "disagree": 0}, "on_each_pair's_order": {"agree": 3, "disagree": 0}, "mean_difference": 16.0, "mean_absolute_difference_as_percent_of_the_mean_size": 7.8, "mean_absolute_difference_in_changes_between_members_as_percent_of_their_mean_size": 5.0}, "PBEsol against r²SCAN+rVV10": {"on_each_member's_sign": {"agree": 2, "disagree": 0}, "on_each_pair's_order": {"agree": 1, "disagree": 0}, "mean_difference": -1.5, "mean_absolute_difference_as_percent_of_the_mean_size": 2.7, "mean_absolute_difference_in_changes_between_members_as_percent_of_their_mean_size": 9.2}}}]}